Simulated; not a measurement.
{"material": "Pd₂Al₃ with Sb on 1 of 12 Al sites", "family": "alloyed compounds of solder joints and wire bonds", "design": {"compound": "Pd2Al3", "pad_additive": "none", "pad_percent": 30, "solder_additive": "Sb", "solder_percent": 10}, "formula": "Pd8Al11Sb", "started_from": "a structure of the plain compound from a list of calculated crystals, which a learned potential may have relaxed", "space_group_of_that_start": "P-3m1", "method": "r²SCAN, at 0 K, with the cell and atoms relaxed and without spin–orbit coupling", "check_against_measurements": {"summary": "For plain compounds the change of volume passed its check against diffraction, where differences between two missed by 1.6 percentage points (root mean square, 106 crystals), or 2.1 for those of Fe and Co (19). So did an additive's effect on it in alloys without Fe or Co, missing by 0.8 in 10 series. The heat was compared with calorimetry on 52 crystals, and on 11 additions, whose effects it missed by 3.7 kJ for each mole of atoms, against a bar of 2.5, and the energy above rivals is unchecked.", "properties": {"change of volume": {"bar": "missed, with an error in an additive's effect of 1.01 percentage points in alloys with Fe or Co, the only ones that missed, against a bar of 1 and 1.7 for predicting no change", "least_change_taken_as_resolved": "2.2 percentage points"}, "heat of reaction": {"bar": "missed, with an error in a change of 11 kJ for each mole of atoms, against a bar of 8 and 27 for predicting no change", "least_change_taken_as_resolved": "11.1 kJ/mol of atoms"}}}, "warnings": "The compound is in the lowest of the ordered structures that were tried, which isn't always the one that is known, and it may form only when hot or under pressure. Most measured compounds of Cu, Ni, Fe and Co give out more heat than is calculated, so a positive heat needn't mean that one doesn't form. The rivals are the elements and a list of binary compounds, calculated in the same way, with no solid solutions or ternary compounds. Phonons aren't tested.", "volume_change_on_forming_from_the_solid_elements_percent": 0.04, "heat_of_formation_kJ_per_mole_of_atoms": -71.98, "energy_above_its_rivals_kJ_per_mole_of_atoms": 5.73, "rivals_lowest_mixture_by_shares_of_the_atoms": {"Pd2Al3": 0.5, "PdAl": 0.4, "SbAl": 0.1}, "largest_move_of_an_atom_on_relaxing_angstrom": 0.14, "largest_strain_of_the_cells_shape_percent": 0.3, "passes_the_test_of_stability": false, "test_of_stability": "On relaxing, no atom moves by over 0.6 Å and the cell's shape strains by at most 12%. The crystal also lies at most 5 kJ for each mole of atoms above its rivals, or, if the compound without additives already lies above its own rivals, at most 5 kJ more than that.", "volume_cubic_angstrom_per_atom": 16.308, "density_g_per_cm3": 6.465, "structure_before_relaxing": {"cell_angstrom": [[5.2123, -4.2523, 0.0], [5.2123, 4.2523, 0.0], [-5.2123, 0.0, 7.3651]], "symbols": ["Al", "Al", "Al", "Pd", "Pd", "Al", "Al", "Al", "Pd", "Pd", "Al", "Al", "Al", "Pd", "Pd", "Al", "Al", "Sb", "Pd", "Pd"], "fractional_positions": [[0.0, 0.0, 0.0], [0.48963, 0.48963, 0.33333], [0.01037, 0.51037, 0.16667], [0.24555, 0.24555, 0.33333], [0.25445, 0.75445, 0.16667], [0.5, -0.0, 0.5], [0.98963, 0.48963, 0.83333], [0.51037, 0.51037, 0.66667], [0.74555, 0.24555, 0.83333], [0.75445, 0.75445, 0.66667], [0.5, 0.5, 0.0], [0.98963, 0.98963, 0.33333], [0.51037, 0.01037, 0.16667], [0.74555, 0.74555, 0.33333], [0.75445, 0.25445, 0.16667], [-0.0, 0.5, 0.5], [0.48963, 0.98963, 0.83333], [0.01037, 0.01037, 0.66667], [0.24555, 0.74555, 0.83333], [0.25445, 0.25445, 0.66667]]}, "structure_after_relaxing": {"cell_angstrom": [[5.1932, -4.2551, 0.0015], [5.1932, 4.2551, 0.0015], [-5.1911, -0.0, 7.3784]], "symbols": ["Al", "Al", "Al", "Pd", "Pd", "Al", "Al", "Al", "Pd", "Pd", "Al", "Al", "Al", "Pd", "Pd", "Al", "Al", "Sb", "Pd", "Pd"], "fractional_positions": [[0.00352, 0.00352, 0.00427], [0.48719, 0.48719, 0.3296], [0.01197, 0.50822, 0.16879], [0.24524, 0.24524, 0.33285], [0.25416, 0.7535, 0.16693], [0.48824, -0.00748, 0.49714], [0.98556, 0.50875, 0.84438], [0.50842, 0.50842, 0.66323], [0.74466, 0.24788, 0.83583], [0.74838, 0.74838, 0.66564], [0.50587, 0.50587, 0.0013], [0.98129, 0.98129, 0.31432], [0.50822, 0.01197, 0.16879], [0.74279, 0.74279, 0.32977], [0.7535, 0.25416, 0.16693], [-0.00748, 0.48824, 0.49714], [0.50875, 0.98556, 0.84438], [0.01558, 0.01558, 0.66539], [0.24788, 0.74466, 0.83583], [0.26627, 0.26627, 0.66748]]}, "additives_sites": "One ordered arrangement, the lowest that the learned potential PET-MAD found on relaxing candidates. It also gave the starting volume.", "unused_percentage": "Where the design's additive is \"none\", nothing is added, and the percentage beside it has no effect.", "run_times": ["search of arrangements with the learned potential PET-MAD (20 atoms): 12 s on 16 vCPUs (Intel Xeon).", "r²SCAN relaxation of the cell, 2 runs (20 atoms): 149 to 258 s each on 16 vCPUs (AMD EPYC, Intel Xeon).", "r²SCAN bands in the DFT code (20 atoms): 62 s on 16 vCPUs (AMD EPYC)."]}